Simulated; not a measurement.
{"formula": "LaAsSe", "space_group": "Pnma", "property": "optical response and colour of a metal", "method": {"name": "r²SCAN+rVV10", "program": "dft", "known_error": "In our tests on 21 metals, its reflectance near 633 nm missed the measured one by 4 percentage points in the median, but by 19 to 28 in copper, TiN and AuAl₂, and in an earlier test by 38 in VN."}, "notes": ["The spectrum is that of independent particles, without local fields or spin–orbit coupling. The free electrons' damping isn't calculated, but taken as 0.1 eV. The transitions between bands are smeared by 0.1 eV, and their lifetimes, which would smooth peaks and dips, are left out.", "A reflectance is a flat surface's at normal incidence, and the colour is that of its mirror reflection in daylight. They and ε are means over polarisations. The film is free-standing and has that mean ε, and the sunlight is AM1.5G. The sphere is far smaller than the wavelength, and a value for a range is a mean over photon energy.", "r²SCAN+rVV10 misplaces the f levels of La, so the transitions from or to them are unreliable."], "caution": "Some of these results are doubtful; see the notes after them.", "structure": {"cell": {"a": 18.114, "b": 4.04, "c": 4.176}, "sites": [["La", "4c", 0.1413, 0.25, 0.2267], ["As", "4c", 0.0032, 0.25, 0.6908], ["Se", "4c", 0.3141, 0.25, 0.2295]], "relaxed_in": "r²SCAN+rVV10", "starting_structure": "a calculated one from the Alexandria database"}, "values": {"unscreened_plasma_energy_of_free_electrons_eV": null, "polarisation_of_plasmon_and_onset": "none, as they are those of the mean ε", "lowest_plasmon_eV": null, "interband_onset_eV": null, "reflectance_percent": {"450 nm": 40, "550 nm": 35, "633 nm": 35, "650 nm": 36}, "permittivity_at_633_nm": {"ε1": 11, "ε2": 7.5}, "interband_ε2": {"0.5 eV": 11, "0.75 eV": 7.7, "1 eV": 6.8, "1.25 eV": 7.5, "1.5 eV": 7.9, "2 eV": 7.5, "3 eV": 9.2, "5 eV": 11}, "colour_CIELAB": {"L*": 66, "a*": 1, "b*": -5, "C*": 5}, "sunlight_absorbed_by_an_opaque_piece_percent": 63, "daylight_through_a_10_nm_film_percent": 42, "width_of_hyperbolic_range_eV": 0.0, "absorption_of_a_small_sphere_in_water_um2_per_um3": {"400 to 700 nm": 8.4, "700 to 1350 nm": 3.0}, "mean_interband_ε2_from_800_to_2500_nm": 7.7}, "ground_state": {"method": "r²SCAN+rVV10", "program": "dft", "energy_above_hull_meV_per_atom": 13, "magnetic_order": "none"}, "notes_on_the_results": {"notes": ["In this method it is a semimetal, whose few free carriers depend on how the Fermi level is smeared. Their plasma energy comes out about 0.4 eV (0.1 along a, 0.6 along b and 0.3 along c), which is too rough to count as a value, and the plasmon gets none either.", "Up to 8 eV, the mean ε₂ of the transitions between bands has local peaks of 12 at 2.8 eV and 11 at 4.2 eV. It is already over 1 at 0.3 eV, the lowest energy that is looked at, so no onset is given.", "At 633 nm, depending on the polarisation, it reflects 29% along a, 39% along b and 38% along c, a contrast of 10 points.", "The absorption of a small sphere of it in water has no strong, clear peak between 0.5 and 5 eV, but rises to 39 μm² per μm³ by 5 eV. The sphere's plasmon needs ε₁ near −3.5 and a small ε₂.", "From 5.67 eV to 6.17 eV, ε₁ is negative for one polarisation and positive for another, and that is the widest of several such stretches. But to count as hyperbolic it has to be larger in size than ε₂ in both, and no such range is 0.05 eV wide. Within that stretch it comes nearest at 5.84 eV, where ε is 0.38 + 8.7i along a, −0.91 + 10i along b and −1.0 + 9.7i along c.", "The remaining notes are on the crystal's structure and ground state.", "The crystal lies 13 meV per atom above another structure of this formula, one built by analogy with a form of CeAsSe, in space group Pnma too but with its atoms arranged differently.", "The ground state's bands, in r²SCAN+rVV10, touch or overlap only slightly, and that functional can close a real gap."]}, "run_times": {"this_property": ["r²SCAN+rVV10 single point with independent-particle optics (12 atoms, 100 k-points, 217 bands, k·p interpolation between the k-points): 5.0 min on 4 vCPUs (AMD EPYC)."]}}